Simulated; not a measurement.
{"material": "amorphous SiO₂/largely crystalline HfO₂ with an oxide layer of 75% Ti and 25% Eu", "family": "dipole layers between amorphous silica and largely crystalline hafnia", "design": {"dopant": "Eu", "codopant": "Ti", "share": 75}, "added_cations_1e14_per_cm2": {"Eu": 1.81, "Ti": 5.44}, "method": "Learned potentials made this structure. NEP89 quenched the two films, and PET-MAD relaxed them, and then, with every mass set to 25 u, melted the middle of the stack at 5000 K, held it at 3200 K for 4.5 ps, cooled it to 1400 K in 9 ps and then to 100 K, and relaxed it. r²SCAN in VASP at 420 eV (PAW, Γ point, dipole correction) then relaxed it for up to 12 steps, towards 0.12 eV/Å. Atoms tagged 0 stayed where the potentials put them, and those tagged 2 moved as one body. A threshold shift is the vacuum step of a blank, which is the same stack with a layer of HfO₂, less this stack's. The learned potential is poor for open 4f shells, so it melted Y in place of Eu, and only the DFT relaxation tells the two apart. There Eu is trivalent, with its 4f electrons held in the core, so their levels are left out of the gap. Our DFT code has no PAW file of Eu, Gd or Yb with 4f in the core, so VASP calculated these cells. The undoped ones are our DFT code's.", "check_against_measurements": "This method missed its check: for six elements, differences between mean shifts were 0.32 V off, where 0.25 was allowed and predicting no change gives 0.44. That supports a large change's direction, and not its size. The other quantities are unchecked. No measured shift was compared for Eu. Measured with Ti alone, in other stacks: about +0.25 V for 1 nm of its oxide (Maeng et al., Applied Physics Letters 96, 082905, 2010).", "limits": "There is no silicon channel, gate metal or fixed charge, and the layer was put at the interface by hand. The potentials have no explicit long-range electrostatics. PET-MAD's energies favour large dipoles more than r²SCAN's do, so it probably exaggerates differences between layers. The slab's free faces can set its gap. The melt's height is fixed by an assumed volume for each oxide, which the added thickness mostly repeats.", "note": "This is one small glass. Its step scatters from glass to glass by 0.6 to 1.2 V, depending on the layer, so only the mean of many is a prediction. A state's shares are of its weight inside VASP's PAW spheres, and another division would give other shares.", "zero_of_the_shifts": "The blank only adds HfO₂ to HfO₂, which should shift nothing, yet its vacuum step lies 0.26 ± 0.05 V from that of the stack with no layer, for an unknown cause. So the zero of these shifts is unsure by about that much, and those from the blank were mostly more negative than the measured ones. This layer's mean shift is negative from the blank and positive from the stack with no layer, so the calculation doesn't show which way it moves a threshold.", "threshold_shift_of_all_cells_V": {"mean": -0.197, "standard_error": 0.057, "cells": 125, "mean_from_the_stack_with_no_layer": 0.061}, "r2SCAN": {"vacuum_step_hafnia_less_silica_eV": -1.571, "slab_gap_eV": 3.085, "highest_filled_state_shares": {"O": 0.94, "Si": 0.0, "Hf": 0.06, "Ti": 0.0, "Eu": 0.0}, "lowest_empty_state_shares": {"O": 0.07, "Si": 0.01, "Hf": 0.03, "Ti": 0.88, "Eu": 0.0}, "threshold_shift_V": 0.276, "largest_force_left_eV_per_angstrom": 0.113, "dopants": {"Eu": {"effective_coordination_number": 4.87, "oxygen_bond_angstrom": 2.273, "share_of_its_oxygens_on_Si": 0.73, "share_of_its_oxygens_on_Hf": 0.27}, "Ti": {"effective_coordination_number": 4.38, "oxygen_bond_angstrom": 1.875, "share_of_its_oxygens_on_Si": 0.6, "share_of_its_oxygens_on_Hf": 0.36}}, "Si_O_Si_bridges": 38, "oxygens_on_one_Si": 20, "O_O_bonds": 0}, "structure_from_the_learned_potentials": {"cell_angstrom": [10.5, 10.5, 29.0], "elements": "O O Si O O O O Si O O O Si O O O Si O Si Si O O O O O O O Si O Si Si O O O Si O O Si O Si O Si O O O O Si O O Si O Si O O O O Si O O Si O O Si Si O O Si Si O Si Si O O O O Hf O O O O O O O O O Hf Hf O Hf Hf O O Hf O Hf O O O Hf O Hf Hf O O O O O O Hf Hf O O O Hf Hf O O Hf O Hf O O Hf O O O Hf O O O O Hf Hf O Hf O O O Hf O O O O Hf Hf Ti O Ti O Ti Eu O O O Ti Ti O O O O O O O Eu O O O Ti", "tags": "10001001100001100100101100100110101011111001100111110011100001001111001122121112221222121112211211212121222122111212121122221221111222112111212111111111111111111111111", "positions_angstrom": [[6.431, 9.063, 9.905], [10.329, 9.98, 5.439], [3.38, 1.358, 6.142], [6.757, 5.049, 8.336], [0.756, 9.552, 9.942], [6.169, 8.656, 5.639], [4.841, 9.188, 7.822], [0.684, 7.244, 15.806], [8.796, 9.367, 15.842], [3.032, 5.545, 5.214], [8.821, 7.913, 5.515], [7.364, 7.682, 6.183], [7.902, 3.769, 6.367], [8.326, 7.408, 10.28], [10.302, 2.801, 10.888], [0.332, 0.782, 6.258], [10.494, 8.426, 7.548], [4.155, 2.053, 9.176], [10.331, 9.633, 8.637], [9.469, 2.91, 8.364], [9.051, 4.925, 10.297], [4.723, 3.605, 8.964], [6.068, 4.484, 10.992], [5.351, 0.902, 9.377], [10.488, 4.592, 6.659], [1.016, 7.548, 5.249], [10.004, 3.783, 9.627], [3.54, 8.05, 5.877], [9.413, 3.357, 6.803], [5.414, 4.896, 12.426], [9.17, 3.721, 13.202], [0.295, 0.471, 7.861], [4.528, 0.761, 16.046], [10.304, 8.426, 5.917], [6.39, 9.7, 20.169], [1.853, 0.997, 5.822], [8.243, 4.978, 13.694], [4.9, 6.427, 12.285], [0.54, 0.758, 14.005], [8.496, 6.17, 12.629], [0.029, 3.291, 12.413], [9.912, 2.078, 5.935], [6.963, 6.157, 5.879], [2.98, 2.742, 15.246], [0.837, 4.581, 9.132], [3.625, 4.202, 5.98], [1.872, 6.428, 7.38], [4.85, 6.32, 9.586], [7.76, 8.482, 9.223], [3.108, 1.773, 10.351], [5.591, 4.872, 9.461], [9.532, 0.31, 13.565], [3.558, 1.579, 7.749], [3.666, 2.724, 5.291], [4.624, 0.702, 13.534], [5.141, 9.798, 9.275], [1.094, 4.535, 12.469], [4.324, 0.111, 5.675], [2.386, 6.914, 5.896], [5.187, 4.408, 6.348], [7.48, 7.823, 7.782], [1.442, 6.071, 11.978], [4.714, 9.126, 6.22], [2.556, 3.998, 7.204], [6.332, 7.032, 16.211], [9.108, 6.323, 11.128], [4.87, 10.222, 14.829], [1.719, 10.3, 13.422], [6.7, 4.818, 6.725], [1.29, 4.928, 7.616], [2.045, 6.577, 13.401], [8.768, 9.718, 9.045], [6.377, 5.722, 23.721], [1.127, 8.476, 21.961], [6.127, 1.911, 17.288], [1.119, 5.748, 21.77], [0.617, 8.34, 14.641], [8.433, 1.676, 15.872], [10.12, 7.393, 17.004], [4.631, 8.477, 21.949], [4.63, 0.502, 21.764], [6.377, 0.471, 23.717], [9.402, 3.645, 17.52], [2.875, 5.723, 23.715], [9.88, 9.595, 22.258], [8.125, 1.758, 23.354], [3.638, 7.132, 18.846], [8.126, 7.007, 23.351], [1.195, 0.028, 19.477], [2.934, 4.436, 20.07], [9.879, 0.952, 18.342], [4.627, 1.76, 23.348], [4.626, 3.226, 21.959], [4.636, 8.782, 19.532], [4.411, 2.196, 18.142], [9.877, 8.16, 23.786], [8.235, 5.219, 15.287], [8.115, 0.084, 19.429], [6.375, 8.163, 23.773], [4.614, 5.445, 19.578], [4.627, 7.012, 23.343], [6.602, 4.736, 13.562], [6.375, 2.912, 23.782], [7.332, 1.939, 19.2], [1.123, 3.223, 21.958], [9.874, 5.718, 23.721], [8.133, 8.472, 21.961], [4.225, 7.117, 16.781], [9.872, 4.342, 22.251], [9.874, 2.91, 23.779], [6.391, 4.516, 20.124], [1.277, 2.942, 17.315], [8.042, 3.784, 19.193], [2.873, 4.344, 22.251], [8.506, 5.834, 18.675], [2.88, 8.162, 23.772], [7.179, 8.731, 16.848], [9.88, 0.47, 23.73], [1.214, 3.7, 19.328], [8.118, 8.53, 18.62], [2.874, 2.912, 23.778], [2.88, 9.595, 22.247], [8.132, 0.496, 21.773], [4.628, 5.747, 21.766], [2.314, 7.14, 16.086], [1.125, 1.759, 23.35], [2.881, 0.471, 23.715], [6.467, 9.872, 14.943], [5.96, 7.122, 19.888], [0.625, 1.089, 15.584], [2.792, 1.568, 17.185], [6.377, 4.344, 22.253], [8.123, 3.219, 21.958], [1.124, 7.009, 23.35], [9.872, 3.865, 20.151], [4.368, 5.612, 15.249], [8.124, 5.747, 21.769], [6.24, 4.964, 15.923], [1.948, 1.821, 19.402], [5.116, 8.836, 17.583], [1.122, 0.5, 21.769], [0.862, 5.398, 18.275], [6.383, 9.595, 22.248], [7.873, 7.131, 19.999], [9.948, 5.529, 17.29], [2.885, 9.557, 20.133], [2.361, 8.486, 13.897], [2.96, 8.509, 12.22], [8.263, 0.182, 14.868], [2.406, 4.888, 14.796], [0.41, 5.606, 15.517], [0.129, 6.79, 11.405], [5.798, 2.924, 15.376], [3.995, 7.286, 10.912], [4.441, 2.417, 14.274], [4.925, 5.353, 17.621], [9.878, 9.719, 20.171], [2.556, 6.194, 10.833], [6.892, 3.785, 17.452], [4.297, 3.828, 13.02], [7.031, 0.117, 17.603], [2.055, 10.332, 17.691], [2.28, 10.406, 11.106], [3.93, 9.172, 10.162], [3.968, 8.871, 14.9], [0.832, 2.14, 13.176], [10.05, 2.002, 16.893]]}, "structure_after_r2SCAN": {"cell_angstrom": [10.5, 10.5, 29.0], "elements": "O O Si O O O O Si O O O Si O O O Si O Si Si O O O O O O O Si O Si Si O O O Si O O Si O Si O Si O O O O Si O O Si O Si O O O O Si O O Si O O Si Si O O Si Si O Si Si O O O O Hf O O O O O O O O O Hf Hf O Hf Hf O O Hf O Hf O O O Hf O Hf Hf O O O O O O Hf Hf O O O Hf Hf O O Hf O Hf O O Hf O O O Hf O O O O Hf Hf O Hf O O O Hf O O O O Hf Hf Ti O Ti O Ti Eu O O O Ti Ti O O O O O O O Eu O O O Ti", "tags": "10001001100001100100101100100110101011111001100111110011100001001111001122121112221222121112211211212121222122111212121122221221111222112111212111111111111111111111111", "positions_angstrom": [[6.441, 9.058, 9.904], [10.329, 9.98, 5.439], [3.38, 1.358, 6.142], [6.757, 5.049, 8.336], [0.757, 9.531, 9.934], [6.169, 8.656, 5.639], [4.841, 9.188, 7.822], [0.59, 7.112, 15.774], [8.698, 9.179, 15.767], [3.032, 5.545, 5.214], [8.821, 7.913, 5.515], [7.364, 7.682, 6.183], [7.902, 3.769, 6.367], [8.31, 7.378, 10.289], [10.273, 2.73, 10.854], [0.332, 0.782, 6.258], [10.494, 8.426, 7.548], [4.15, 2.059, 9.176], [10.331, 9.633, 8.637], [9.469, 2.91, 8.364], [9.04, 4.884, 10.319], [4.723, 3.605, 8.964], [6.076, 4.468, 10.982], [5.328, 0.889, 9.391], [10.488, 4.592, 6.659], [1.016, 7.548, 5.249], [10.0, 3.764, 9.627], [3.54, 8.05, 5.877], [9.413, 3.357, 6.803], [5.38, 4.828, 12.411], [9.137, 3.643, 13.19], [0.295, 0.471, 7.861], [4.45, 0.569, 15.992], [10.304, 8.426, 5.917], [6.276, 9.485, 20.06], [1.853, 0.997, 5.822], [8.206, 4.898, 13.693], [4.861, 6.362, 12.298], [0.495, 0.639, 13.977], [8.47, 6.107, 12.646], [-0.015, 3.2, 12.384], [9.912, 2.078, 5.935], [6.963, 6.157, 5.879], [2.918, 2.518, 15.149], [0.825, 4.577, 9.132], [3.625, 4.202, 5.98], [1.872, 6.428, 7.38], [4.855, 6.316, 9.584], [7.765, 8.465, 9.229], [3.101, 1.806, 10.353], [5.592, 4.868, 9.457], [9.506, 0.171, 13.506], [3.558, 1.579, 7.749], [3.666, 2.724, 5.291], [4.546, 0.525, 13.451], [5.14, 9.779, 9.285], [1.059, 4.434, 12.417], [4.324, 0.111, 5.675], [2.386, 6.914, 5.896], [5.187, 4.408, 6.348], [7.48, 7.823, 7.782], [1.428, 5.974, 11.936], [4.714, 9.126, 6.22], [2.556, 3.998, 7.204], [6.231, 6.868, 16.13], [9.086, 6.287, 11.142], [4.788, 10.057, 14.76], [1.7, 10.193, 13.457], [6.7, 4.818, 6.725], [1.29, 4.928, 7.616], [2.014, 6.448, 13.377], [8.772, 9.704, 9.057], [6.237, 5.517, 23.596], [0.987, 8.271, 21.836], [6.02, 1.747, 17.206], [0.979, 5.543, 21.644], [0.538, 8.206, 14.603], [8.347, 1.487, 15.807], [10.037, 7.256, 16.984], [4.491, 8.273, 21.824], [4.49, 0.298, 21.639], [6.238, 0.267, 23.592], [9.299, 3.471, 17.47], [2.735, 5.518, 23.59], [9.74, 9.391, 22.133], [7.985, 1.554, 23.229], [3.534, 6.942, 18.756], [7.986, 6.802, 23.226], [1.07, -0.157, 19.366], [2.802, 4.248, 19.956], [9.768, 0.788, 18.282], [4.487, 1.555, 23.223], [4.486, 3.021, 21.834], [4.511, 8.577, 19.451], [4.298, 2.09, 18.011], [9.737, 7.955, 23.661], [8.168, 5.086, 15.301], [7.992, -0.102, 19.321], [6.235, 7.958, 23.648], [4.487, 5.252, 19.482], [4.487, 6.808, 23.218], [6.564, 4.655, 13.551], [6.235, 2.708, 23.657], [7.22, 1.753, 19.101], [0.983, 3.018, 21.833], [9.734, 5.514, 23.596], [7.993, 8.268, 21.836], [4.134, 6.949, 16.707], [9.732, 4.137, 22.126], [9.734, 2.706, 23.654], [6.237, 4.301, 20.019], [1.208, 2.818, 17.206], [7.906, 3.6, 19.115], [2.734, 4.139, 22.126], [8.36, 5.654, 18.604], [2.74, 7.957, 23.647], [7.051, 8.579, 16.75], [9.74, 0.265, 23.605], [1.081, 3.528, 19.224], [7.978, 8.355, 18.507], [2.734, 2.707, 23.653], [2.74, 9.39, 22.122], [7.992, 0.292, 21.648], [4.488, 5.542, 21.64], [2.217, 6.977, 16.049], [0.985, 1.554, 23.225], [2.741, 0.266, 23.59], [6.382, 9.708, 14.869], [5.837, 6.92, 19.808], [0.575, 0.954, 15.554], [2.68, 1.399, 17.094], [6.237, 4.139, 22.128], [7.983, 3.014, 21.833], [0.984, 6.804, 23.225], [9.741, 3.69, 20.05], [4.275, 5.44, 15.207], [7.984, 5.542, 21.644], [6.144, 4.809, 15.877], [1.814, 1.638, 19.272], [5.019, 8.651, 17.522], [0.982, 0.296, 21.644], [0.726, 5.207, 18.177], [6.244, 9.39, 22.122], [7.738, 6.982, 19.893], [9.781, 5.382, 17.202], [2.752, 9.36, 20.028], [2.288, 8.338, 13.875], [2.887, 8.399, 12.188], [8.192, 0.0, 14.77], [2.276, 4.682, 14.776], [0.272, 5.5, 15.436], [0.117, 6.732, 11.412], [5.726, 2.762, 15.297], [3.964, 7.244, 10.919], [4.386, 2.264, 14.164], [4.854, 5.194, 17.544], [9.742, 9.509, 20.056], [2.557, 6.088, 10.806], [6.8, 3.61, 17.373], [4.277, 3.722, 12.956], [6.92, -0.05, 17.508], [1.948, 10.156, 17.598], [2.275, 10.408, 11.141], [3.944, 9.145, 10.188], [3.91, 8.687, 14.856], [0.774, 2.036, 13.154], [9.944, 1.852, 16.832]]}, "run_times": ["melt and quench of 2 cells with the learned potential PET-MAD, 64 runs (167 atoms): 2,162 to 5,588 s each on 4 vCPUs (AMD EPYC, Intel Xeon).", "r²SCAN relaxation in VASP, 128 runs (167 atoms): 905 to 18,581 s each on 16 vCPUs (AMD EPYC, Intel Xeon).", "HSE06 single point in VASP, 4 runs (167 atoms): 1,545 to 2,309 s each on 16 vCPUs (AMD EPYC)."]}